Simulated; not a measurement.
{"formula": "Nb2PdS6", "space_group": "C2/m", "property": "one free layer's structure and bands, and the energy to peel it off the crystal", "method": {"name": "r²SCAN+rVV10", "program": "dft", "known_error": "In our tests its exfoliation energies lay within the wide scatter of measurements for three crystals and 35% under the one measurement for a fourth, and of gapless layers only graphene has been compared, whose work function it put 0.3 eV too low."}, "notes": ["The layer's values leave out spin–orbit coupling.", "The shortest contact between the crystal's layers is S–S.", "The layer was relaxed with about 14 Å of vacuum between its images, keeping its symmetry, and wasn't tested for distortions or unstable vibrations. Its cell is converged to about 0.3% by its stress, with any steps made between relaxations in fixed cells.", "The space group and the ground state are the bulk crystal's, as are the sizes of the errors in the later notes, though their warnings about the method hold for the layer too."], "caution": "Some of these results are doubtful; see the notes after them.", "values": {"exfoliation_energy_meV_per_Å2": 22.7, "exfoliation_energy_meV_per_atom": 75, "layer_band_gap_eV": 0.0, "layer_states_at_fermi_level_per_eV_per_atom": 0.15, "layer_band_overlap_eV": 0.31, "layer_work_function_eV": 5.78, "layer_magnetic_order": "none", "layer_thickness_between_outermost_nuclei_Å": 3.64, "layer_strain_when_freed_percent": {"least": -0.4, "greatest": 0.0}, "layer_spacing_in_the_crystal_Å": 5.85, "shortest_contact_between_layers_Å": 3.37}, "structure": {"free_layer": {"layer_group_in_its_standard_setting": "c2/m11", "cell": {"a": 3.279, "b": 9.235, "gamma": 100.22}, "columns": ["element", "x", "y", "height_Å"], "atoms": [["Pd", 0.0, 0.0, 0.0], ["Nb", 0.3499, 0.6998, -0.455], ["Nb", 0.6501, 0.3002, 0.455], ["S", 0.9198, 0.8397, -1.822], ["S", 0.7575, 0.5149, -1.286], ["S", 0.1079, 0.2157, -1.268], ["S", 0.8921, 0.7843, 1.268], ["S", 0.2425, 0.4851, 1.286], ["S", 0.0801, 0.1603, 1.822]], "relaxed_in": "r²SCAN+rVV10"}, "bulk_crystal": {"cell": {"a": 11.884, "b": 3.28, "c": 9.978, "beta": 115.81}, "sites": [["Pd", "2a", 0, 0, 0], ["Nb", "4i", 0.3158, 0, 0.7076], ["S", "4i", 0.0114, 0, 0.2402], ["S", "4i", 0.2174, 0, 0.1264], ["S", "4i", 0.34, 0, 0.4596]], "relaxed_in": "r²SCAN+rVV10", "starting_structure": "a calculated one from the Materials Project"}}, "ground_state": {"method": "r²SCAN+rVV10", "program": "dft", "energy_above_hull_meV_per_atom": 0, "magnetic_order": "none"}, "notes_on_the_results": {"notes": ["The layer's bands overlap only slightly, and the method makes gaps too narrow, so the real layer may have one."]}, "run_times": {"this_property": ["r²SCAN+rVV10 single point, 15 runs (9 atoms): from 9 s (102 k-points, cell with vacuum) to 77 s (102 k-points, spin-polarised, cell with vacuum) on 16 vCPUs, summing to 9.4 min.", "r²SCAN+rVV10 relaxation in a fixed cell, 5 runs (9 atoms, 102 k-points, cell with vacuum): from 27 s to 62 s (both of those: 4 steps) on 16 vCPUs (AMD EPYC), summing to 3.6 min.", "r²SCAN+rVV10 single point with band energies, 2 runs (9 atoms, 102 k-points, cell with vacuum): 14 s (bands at 25 k-points) and 24 s (bands at 114 k-points) on 16 vCPUs (AMD EPYC).", "Together these used 3.6 vCPU-hours."]}}